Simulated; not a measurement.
{"formula": "Mg(NO3)2", "space_group": "P-3m1", "property": "orbital make-up of the electronic states", "method": {"name": "r²SCAN+rVV10, with Löwdin's projections of the states", "program": "our DFT code", "known_error": "In our tests on 61 crystals, our DFT code and VASP agreed within 0.05 eV on a centre and 1 point on a share nine times in ten, but another choice of orbitals often changes a share by 10 to 60% of itself, and typically moves a centre by 0.1 eV, or by 0.3 for an early metal's d and 0.7 for a metal's p."}, "notes": ["Our DFT code projects the states on free atoms' orbitals, made orthogonal by Löwdin's method, and our own script averages over energy, so counts and shares are approximate.", "A shell's centre is the mean energy of the middle 80% of its filled states, over all its element's atoms, and its marks are the means around their 10% and 90% points. Its count includes its share of the bonds, so a formally empty shell has one too.", "What a shell has below the lowest energy that is counted, as in the 2s bands of N, O and F, is left out, so its count can be short.", "Energies are from the valence-band top, and states are counted down to −12 eV. A shell may have gaps between its marks, so its centre is a mean and needn't be a level. Weight in a distant band can pull a mark far out, and the centre too.", "The shares of the highest filled and the lowest empty state are means over any states that are degenerate with them. Those within 0.3 eV can differ, since a flatter band nearby can outweigh that state.", "The rest of the states lies in shells that aren't named, such as most elements' outer s, or in no orbital, as between the atoms. Most metals' empty p shells aren't projected on, so their neighbours' counts and shares take in part of that weight.", "The remaining notes are on the crystal's structure and ground state.", "The gap in r²SCAN+rVV10 is typically 20 to 30% too narrow, by our tests."], "caution": "The crystal's structure or ground state is in some doubt; see the notes after the results.", "structure": {"cell": {"a": 5.018, "c": 5.03}, "sites": [["Mg", "1a", 0, 0, 0], ["N", "2d", "1/3", "2/3", 0.2331], ["O", "6i", 0.1903, 0.8097, 0.2389]], "relaxed_in": "r²SCAN+rVV10", "starting_structure": "a calculated one from the Alexandria database"}, "values": {"filled_shells": {"N 2p": {"electrons_per_atom": 1.8, "centre_eV": -8.42, "lower_mark_eV": -8.8, "upper_mark_eV": -8.1}, "O 2p": {"electrons_per_atom": 4.6, "centre_eV": -3.7, "lower_mark_eV": -9.1, "upper_mark_eV": -0.8}}, "shares_within_0.3_eV_of_the_valence_band_top_percent": {"O 2p": 100}, "shares_within_0.3_eV_of_the_conduction_band_bottom_percent": {"O 2p": 52, "N 2p": 39, "the rest": 9}, "shares_of_the_highest_filled_state_percent": {"O 2p": 100}, "shares_of_the_lowest_empty_state_percent": {"O 2p": 51, "N 2p": 40, "the rest": 9}}, "ground_state": {"method": "r²SCAN+rVV10", "program": "our DFT code", "energy_above_hull_meV_per_atom": 79, "magnetic_order": "none"}, "notes_on_the_results": {"notes": ["The remaining notes are on the crystal's structure and ground state.", "The crystal lies 79 meV per atom above another structure of this formula, one from the Materials Project in space group Pa-3."]}, "run_times": {"this_property": ["Our DFT code, r²SCAN+rVV10 single point with density of states (9 atoms, 180 k-points, 1,859-point k-mesh for the density of states): 7 s on 16 vCPUs (AMD EPYC)."]}}